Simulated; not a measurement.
{"formula": "Li2MgSbS4", "space_group": "Imma", "property": "Bader charges", "method": {"name": "r²SCAN, with Bader's analysis of the density", "program": "our DFT code", "known_error": "In our tests on over 100 crystals, our DFT code's and VASP's mean charges of an element differed by 0.01 e in the median, and by about 0.3 e at most, in perchlorates, where our DFT code's match a calculation with all the electrons."}, "notes": ["Sites are numbered by element in the order of the structure's list, and are given only where an element's atoms differ by 0.05 e or more.", "A Bader charge is not an oxidation state: in a salt it's usually smaller, and in an alloy it also counts how the atoms share the space.", "Our own script averages the atoms' charges, and gives any maximum of the density on a bond between two like atoms of a non-metal or metalloid to those atoms.", "Electrons between the atoms, as in an electride, count as an atom's unless the density has a maximum there.", "The values leave out spin–orbit coupling."], "values": {"mean_charges_e": {"Li": 0.9, "Mg": 1.7, "Sb": 1.5, "S": -1.25}, "charges_of_unlike_sites_e": {"S1": -1.17, "S2": -1.34}, "mean_basin_volumes_Å3": {"Li": 3.7, "Mg": 5.7, "Sb": 16.9, "S": 29.1}}, "structure": {"cell": {"a": 7.426, "b": 7.47, "c": 10.552}, "sites": [["Li", "4a", 0, 0, 0], ["Li", "4c", 0.25, 0.25, 0.25], ["Mg", "4b", 0, 0, 0.5], ["Sb", "4d", 0.25, 0.25, 0.75], ["S", "8h", 0, 0.0025, 0.2528], ["S", "8i", 0.2441, 0.25, 0.5049]], "relaxed_in": "r²SCAN", "starting_structure": "a calculated one from the Alexandria database"}, "ground_state": {"method": "r²SCAN", "program": "our DFT code", "energy_above_hull_meV_per_atom": 51, "magnetic_order": "none"}, "run_times": {"this_property": ["Our DFT code, r²SCAN single point with Bader charges (16 atoms, 300 k-points): 10 s on 16 vCPUs (Intel Xeon)."]}}